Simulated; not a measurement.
{"formula": "Mn3Ir", "space_group": "Pm-3m", "property": "relaxed structure and ground state", "method": {"name": "r²SCAN+rVV10", "program": "dft", "spin_orbit_shift_from": {"band gap": "r²SCAN+rVV10+SOC", "formation energy": "r²SCAN+rVV10+SOC"}, "in_general": "The crystal is relaxed with density functional theory in a plane-wave PAW code, using r²SCAN+rVV10, with spin. That is r²SCAN, a meta-GGA functional, with the nonlocal rVV10 term for dispersion forces. DFT starts from a learned potential's guess (PET-MAD or PET-OMat) where that lies near the starting structure, and from the starting structure too where the guess goes far. A few collinear magnetic orders are tried wherever a moment survives, and the relaxation keeps the starting symmetry unless such an order lowers it. All this is at 0 K, for perfectly ordered crystals, without zero-point energy, spin–orbit coupling or a Hubbard U.", "caveats": ["In our tests, without rVV10, r²SCAN made most magnetic metals' net moments too large, a few by over half. A weak moment can be several times too large, and even a large one may not be real."]}, "notes": ["In our tests, without rVV10, r²SCAN made most magnetic metals' net moments too large, a few by over half. A weak moment can be several times too large, and even a large one may not be real."], "caution": "Some of these results are doubtful; see the notes after them.", "values": {"volume_Å3_per_atom": 13.71, "density_g_per_cm3": 10.81, "formation_energy_eV_per_atom": -0.362, "cohesive_energy_eV_per_atom": 4.86, "band_gap_eV": 0.0, "formation_energy_with_spin_orbit_eV_per_atom": -0.358, "band_gap_with_spin_orbit_eV": 0.0, "magnetic_order": "ferrimagnetic", "net_spin_moment_μB_per_formula_unit": 3.67, "largest_atomic_spin_moment_μB": 3.69}, "structure": {"cell": {"a": 3.8}, "sites": [["Mn", "3c", 0, 0.5, 0.5], ["Ir", "1a", 0, 0, 0]], "relaxed_in": "r²SCAN+rVV10", "starting_structure": "a calculated one from the Alexandria database", "before_relaxation": {"space_group": "Pm-3m", "cell": {"a": 3.694}, "sites": [["Mn", "3c", 0, 0.5, 0.5], ["Ir", "1a", 0, 0, 0]]}}, "notes_on_the_results": {"notes": ["Relaxed Mn₃Ir: space group Pm-3m, 4 atoms in the primitive cell, 13.71 Å³ per atom, 10.81 g/cm³", "Neighbours: Mn has 8 Mn at 2.69 Å and 4 Ir at 2.69 Å [cuboctahedron]. Ir has 12 Mn at 2.69 Å [cuboctahedron]. The shortest Ir–Ir distance is 3.80 Å.", "Formation energy: −0.362 eV per atom, from antiferromagnetic δ-Mn (space group Im-3m, lower in r²SCAN+rVV10 than its usual form) and fcc Ir (space group Fm-3m).", "Cohesive energy: 4.86 eV per atom, from free atoms. The elements' own are Mn 3.46, Ir 7.60. The calculated values leave out spin–orbit coupling, which lowers the cohesive energy of this crystal by 0.19 eV per atom, to 4.67. That estimate combines the change in its formation energy with those in the elements' own cohesive energies.", "Magnetism: ferrimagnetic, with a net moment of 3.67 μB per formula unit (μ₀M = 0.781 T). Spins are opposed in 2/3 of the Mn–Mn pairs at 2.69 Å and in none at 3.80 Å. The moments within atomic spheres, whose radii are about 0.4 of each atom's shortest bond and so grow with it, are Mn 3.60 and −3.69; Ir 0.15 μB.", "This is the lowest state found from five collinear starts. On the structure relaxed from parallel spins, rougher runs with fewer k-points give the states these energies in meV per Mn, by the share of Mn–Mn pairs that are opposed: this order (2/3 at 2.75 Å and none at 3.88 Å), −375; 1/3 at 2.75 Å and 1/3 at 3.88 Å, −320; 2/3 at 2.75 Å and 1/3 at 3.88 Å, −315; half at 2.75 Å and all at 3.88 Å, −215; parallel, 0. With each relaxed and with the full k-points, this state lies 419 meV per Mn below parallel spins.", "By our own fit to the orders' energies, the couplings compete. So a non-collinear order, which this search leaves out, is likely to be lower.", "This order strains the crystal by up to 2.3%, which is averaged out in the structure above.", "Band gap (r²SCAN+rVV10): none, so it is a metal. The density of states at the Fermi level, averaged over about 0.1 eV, is 0.37 per eV per atom. Its spin polarisation is 38%, in favour of the minority spin.", "In r²SCAN+rVV10 it is a metal with spin–orbit coupling and without it. The coupling raises the density of states at the Fermi level by 0.01 per eV per atom, to 0.38.", "Spin moments in μB with the coupling (and without it, on the same k-mesh), given without their signs, and started from the ground state's own along c: Mn 3.62 (3.63), net 3.67 (3.68) per formula unit. Orbital moments aren't counted.", "In r²SCAN+rVV10 the coupling raises the formation energy by 0.004 eV per atom, to −0.358."]}, "run_times": {"this_calculation": ["r²SCAN+rVV10 single point, 10 runs (spin-polarised): from 5 s (4 atoms, 256 k-points) to 22 s (8 atoms, 432 k-points, light settings) on 4 vCPUs, summing to 1.9 min.", "r²SCAN+rVV10 relaxation (4 atoms, 686 k-points, spin-polarised, 8 steps): 10 s on 4 vCPUs (AMD EPYC).", "r²SCAN+rVV10 relaxation, 4 runs (spin-polarised): from 5 s (4 atoms, 686 k-points, 5 steps) to 30 s (4 atoms, 3,744 k-points, 5 steps) on 16 vCPUs, summing to 61 s.", "r²SCAN+rVV10 single point with band energies (4 atoms, 3,744 k-points, bands at 322 k-points, spin-polarised): 12 s on 16 vCPUs (AMD EPYC).", "r²SCAN+rVV10 single point with density of states (4 atoms, 2,662 k-points, spin-polarised): 9 s on 16 vCPUs (AMD EPYC).", "r²SCAN+rVV10+SOC single point with density of states (4 atoms, 2,662 k-points): 49 s on 16 vCPUs (AMD EPYC).", "Together these used 43 vCPU-minutes."]}}